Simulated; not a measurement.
{"material": "amorphous Sc₁O₁.₀₉N₀.₂₇ on 3C-SiC", "family": "amorphous insulators on silicon, germanium and other cubic channels", "design": {"channel": "3C-SiC", "host": "Sc", "guest": null, "share": 0.2, "nitrogen": 0.2}, "what": "one periodic stack of partly crystallised Sc₁O₁.₀₉N₀.₂₇ and 3C-SiC(001), with two interfaces", "formula": "Sc38C60N14O56Si70", "method": "A stack is periodic, with two abrupt interfaces on 3C-SiC(001), and has no native oxide, interlayer, hydrogen or fixed charge. Both of the channel's faces end in Si. The insulator has just enough extra anions to take the electrons of the faces' cut bonds. The insulator was melted and quenched between the faces by the learned potential PET-MAD, with every mass set to 25 u, under restraints that keep the channel whole, its back bonds free of anions, the anions apart and the film unpolarised. Then r²SCAN relaxed it for up to about eight steps at one k-point, with the channel's inner planes held, and lined up the two sides by the potentials at their atoms. The insulator's edges are medians over 6 cells of the glass alone, which PET-MAD quenched and r²SCAN relaxed. They are from PBE0 with 1/ε∞ of exact exchange, in one snapshot of PET-MAD's zero-point and 300 K vibrations. The channel's edges are HSE06's at r²SCAN's lattice, with the valence edge raised as spin–orbit coupling raises r²SCAN's. The code is our DFT code, but for the channel's lattice and spin–orbit shift and the glass's ε∞, which are VASP's.", "check_against_measurements": {"summary": "This method failed its check, against internal photoemission from one group on 12 channels and photoemission from seven groups on silicon. Between channels, a change in the insulator's conduction edge over the channel's valence edge was 0.68 eV off (root mean square), where 0.5 was allowed and predicting no change gives 0.70. A change of insulator was 0.69 eV off for electrons, against 0.64, and 0.87 for holes, against 0.92. Without silica, both were about twice as far off as predicting no change. Against internal photoemission, the conduction edges of insulators other than silica lay 0.5 eV too low on silicon, on average, and 0.5 eV too high on germanium. Barriers for holes were 0.7 eV too high on average, and Al₂O₃'s and HfO₂'s on silicon 0.9 to 2.3 eV too high. Nine of the alloy channels weren't compared, SiGe among them. The channel's gap, which the barrier for electrons subtracts, is unchecked, as are the density, the permittivity and the bonds.", "properties": {}}, "caveats": ["The potential feels no long-range field, and it sets where the ions near the interface end up, and so the interface's dipole. Melting eight pairs again in r²SCAN moved their mean barriers by up to 0.7 eV, and the standard errors leave that out.", "A stack has a gap if r²SCAN gives it over 0.3 eV at its one k-point. The others are averaged in, and the mean is unsound if they are the majority.", "By our own rule, a cell is partly crystallised if its cations' strongest Bragg peak is over half a perfect crystal's. Glassy ones have 0.15 to 0.4 of it, and some lie between.", "The hybrid's gaps of these glasses can miss those of real films by about 2 eV either way. Silica's is 9.9 eV against a measured 8.9 (Afanas'ev and Stesmans, 2000)."], "this_stack": {"electron_barrier_ev": 2.137, "hole_barrier_ev": -0.096, "r2scan_gap_at_one_k_point_ev": 1.908}, "mean_of_all_stacks": {"electron_barrier_ev": 1.811, "hole_barrier_ev": 0.227, "percent_with_a_gap": 100.0}, "partly_crystallised": true, "strongest_bragg_peak_of_the_cations": 0.537, "mean_atom_of_the_channel_faces": {"bonds_to_insulator_anions": 2.0, "bonds_to_insulator_cations": 0.0, "bonds_along_the_face": 0.0, "share_with_under_four_bonds": 0.0}, "largest_force_left_ev_angstrom": 0.396, "quench_ps": 13.8, "structure_from_learned_potential": {"lattice_angstrom": [[8.708, 4.354, 0.0], [-4.354, 8.708, 0.0], [0.0, 0.0, 29.41]], "sites_fractional": [["Si", 0.9913, 0.998, 0.4455], ["Si", 0.2966, 0.0999, 0.4431], ["Si", 0.1741, 0.3942, 0.4427], ["Si", 0.4688, 0.4926, 0.4466], ["Si", 0.409, 0.8021, 0.4442], ["Si", 0.7011, 0.9002, 0.4472], ["Si", 0.5954, 0.1993, 0.4434], ["Si", 0.8933, 0.3022, 0.4447], ["Si", 0.8295, 0.6123, 0.4448], ["Si", 0.1207, 0.7071, 0.4392], ["C", 0.2425, 0.2477, 0.4073], ["C", 0.3506, 0.9506, 0.4078], ["C", 0.4483, 0.6471, 0.4084], ["C", 0.5436, 0.3517, 0.4094], ["C", 0.6484, 0.0497, 0.4084], ["C", 0.7538, 0.751, 0.409], ["C", 0.8477, 0.4535, 0.4079], ["C", 0.9457, 0.1504, 0.4086], ["C", 0.0542, 0.8553, 0.4068], ["C", 0.1511, 0.5496, 0.4051], ["Si", 0.095, 0.1979, 0.3699], ["Si", 0.2019, 0.9024, 0.3694], ["Si", 0.3012, 0.5992, 0.3691], ["Si", 0.3957, 0.2993, 0.3701], ["Si", 0.5008, 0.0002, 0.3702], ["Si", 0.6021, 0.6977, 0.3714], ["Si", 0.697, 0.4028, 0.371], ["Si", 0.798, 0.0997, 0.3706], ["Si", 0.9014, 0.8014, 0.3701], ["Si", 0.9985, 0.5002, 0.3692], ["C", 0.15, 0.05, 0.3331], ["C", 0.45, 0.15, 0.3331], ["C", 0.35, 0.45, 0.3331], ["C", 0.65, 0.55, 0.3331], ["C", 0.55, 0.85, 0.3331], ["C", 0.85, 0.95, 0.3331], ["C", 0.75, 0.25, 0.3331], ["C", 0.05, 0.35, 0.3331], ["C", 0.95, 0.65, 0.3331], ["C", 0.25, 0.75, 0.3331], ["Si", 0.0, 0.0, 0.2961], ["Si", 0.3, 0.1, 0.2961], ["Si", 0.2, 0.4, 0.2961], ["Si", 0.5, 0.5, 0.2961], ["Si", 0.4, 0.8, 0.2961], ["Si", 0.7, 0.9, 0.2961], ["Si", 0.6, 0.2, 0.2961], ["Si", 0.9, 0.3, 0.2961], ["Si", 0.8, 0.6, 0.2961], ["Si", 0.1, 0.7, 0.2961], ["C", 0.25, 0.25, 0.2591], ["C", 0.35, 0.95, 0.2591], ["C", 0.45, 0.65, 0.2591], ["C", 0.55, 0.35, 0.2591], ["C", 0.65, 0.05, 0.2591], ["C", 0.75, 0.75, 0.2591], ["C", 0.85, 0.45, 0.2591], ["C", 0.95, 0.15, 0.2591], ["C", 0.05, 0.85, 0.2591], ["C", 0.15, 0.55, 0.2591], ["Si", 0.1, 0.2, 0.2221], ["Si", 0.2, 0.9, 0.2221], ["Si", 0.3, 0.6, 0.2221], ["Si", 0.4, 0.3, 0.2221], ["Si", 0.5, 1.0, 0.2221], ["Si", 0.6, 0.7, 0.2221], ["Si", 0.7, 0.4, 0.2221], ["Si", 0.8, 0.1, 0.2221], ["Si", 0.9, 0.8, 0.2221], ["Si", 1.0, 0.5, 0.2221], ["C", 0.15, 0.05, 0.1851], ["C", 0.45, 0.15, 0.1851], ["C", 0.35, 0.45, 0.1851], ["C", 0.65, 0.55, 0.1851], ["C", 0.55, 0.85, 0.1851], ["C", 0.85, 0.95, 0.1851], ["C", 0.75, 0.25, 0.1851], ["C", 0.05, 0.35, 0.1851], ["C", 0.95, 0.65, 0.1851], ["C", 0.25, 0.75, 0.1851], ["Si", 0.0, 0.0, 0.148], ["Si", 0.3, 0.1, 0.148], ["Si", 0.2, 0.4, 0.148], ["Si", 0.5, 0.5, 0.148], ["Si", 0.4, 0.8, 0.148], ["Si", 0.7, 0.9, 0.148], ["Si", 0.6, 0.2, 0.148], ["Si", 0.9, 0.3, 0.148], ["Si", 0.8, 0.6, 0.148], ["Si", 0.1, 0.7, 0.148], ["C", 0.25, 0.25, 0.111], ["C", 0.35, 0.95, 0.111], ["C", 0.45, 0.65, 0.111], ["C", 0.55, 0.35, 0.111], ["C", 0.65, 0.05, 0.111], ["C", 0.75, 0.75, 0.111], ["C", 0.85, 0.45, 0.111], ["C", 0.95, 0.15, 0.111], ["C", 0.05, 0.85, 0.111], ["C", 0.15, 0.55, 0.111], ["Si", 0.1002, 0.1999, 0.071], ["Si", 0.2014, 0.9004, 0.0743], ["Si", 0.3012, 0.5952, 0.0755], ["Si", 0.3967, 0.2965, 0.0721], ["Si", 0.4991, 0.0008, 0.0743], ["Si", 0.5987, 0.7011, 0.076], ["Si", 0.6991, 0.4005, 0.0743], ["Si", 0.8015, 0.1051, 0.0728], ["Si", 0.8983, 0.8075, 0.0767], ["Si", 0.999, 0.5001, 0.0751], ["C", 0.152, 0.0457, 0.0322], ["C", 0.4466, 0.1438, 0.034], ["C", 0.3455, 0.4506, 0.0349], ["C", 0.6443, 0.5522, 0.039], ["C", 0.5519, 0.8496, 0.0386], ["C", 0.8528, 0.9524, 0.0374], ["C", 0.7492, 0.2562, 0.0339], ["C", 0.047, 0.3542, 0.033], ["C", 0.9476, 0.6583, 0.0422], ["C", 0.2544, 0.744, 0.0394], ["Si", 0.002, 0.9787, 0.997], ["Si", 0.3108, 0.0651, 0.995], ["Si", 0.1918, 0.4231, 0.9963], ["Si", 0.5024, 0.4889, 0.9997], ["Si", 0.4093, 0.7791, 0.0045], ["Si", 0.6978, 0.9157, 0.0024], ["Si", 0.5961, 0.2011, 0.9968], ["Si", 0.8865, 0.3334, 0.9964], ["Si", 0.7929, 0.6232, 0.0089], ["Si", 0.0972, 0.7038, 0.0075], ["O", 0.5354, 0.3791, 0.7044], ["Sc", 0.9424, 0.136, 0.6349], ["Sc", 0.5291, 0.6986, 0.817], ["Sc", 0.5564, 0.3633, 0.8292], ["Sc", 0.5287, 0.8521, 0.5463], ["Sc", 0.3236, 0.9604, 0.6331], ["O", 0.2571, 0.2561, 0.554], ["Sc", 0.011, 0.3413, 0.7132], ["O", 0.0581, 0.8319, 0.9761], ["O", 0.9895, 0.1295, 0.7026], ["O", 0.7646, 0.3715, 0.8506], ["Sc", 0.38, 0.2901, 0.911], ["Sc", 0.3818, 0.9724, 0.8971], ["O", 0.6263, 0.0226, 0.7021], ["N", 0.351, 0.3591, 0.8474], ["O", 0.7402, 0.2511, 0.4729], ["O", 0.8748, 0.5841, 0.7715], ["O", 0.575, 0.52, 0.7794], ["N", 0.8491, 0.9474, 0.4768], ["O", 0.9092, 0.2975, 0.9423], ["Sc", 0.8523, 0.4355, 0.6265], ["N", 0.5386, 0.3471, 0.9668], ["O", 0.8435, 0.4939, 0.9789], ["O", 0.83, 0.4166, 0.5577], ["O", 0.1723, 0.5597, 0.5434], ["N", 0.0537, 0.8936, 0.7751], ["O", 0.4166, 0.6595, 0.7011], ["O", 0.1914, 0.4179, 0.7444], ["O", 0.0503, 0.2167, 0.8071], ["O", 0.4448, 0.153, 0.4722], ["Sc", 0.8536, 0.9175, 0.5511], ["N", 0.5505, 0.8488, 0.4755], ["O", 0.7121, 0.762, 0.5642], ["Sc", 0.6455, 0.6948, 0.9122], ["O", 0.3168, 0.4364, 0.47], ["O", 0.7805, 0.576, 0.495], ["Sc", 0.775, 0.7399, 0.6393], ["O", 0.811, 0.3222, 0.7406], ["N", 0.6252, 0.185, 0.794], ["O", 0.7414, 0.7598, 0.9776], ["O", 0.2971, 0.9276, 0.7096], ["O", 0.8439, 0.636, 0.9015], ["O", 0.4842, 0.8852, 0.784], ["Sc", 0.0697, 0.639, 0.654], ["Sc", 0.4412, 0.6445, 0.6334], ["Sc", 0.866, 0.7771, 0.7571], ["O", 0.5179, 0.852, 0.6372], ["N", 0.6569, 0.0541, 0.9688], ["Sc", 0.1366, 0.0627, 0.5492], ["O", 0.9051, 0.522, 0.6873], ["O", 0.3608, 0.907, 0.9724], ["O", 0.2585, 0.752, 0.471], ["O", 0.7035, 0.7358, 0.7106], ["O", 0.9297, 0.1205, 0.5597], ["O", 0.235, 0.7471, 0.6252], ["Sc", 0.0423, 0.0213, 0.8301], ["O", 0.2977, 0.12, 0.9433], ["O", 0.0535, 0.8714, 0.5469], ["Sc", 0.224, 0.7596, 0.5558], ["O", 0.145, 0.0684, 0.6224], ["Sc", 0.6375, 0.2106, 0.7275], ["Sc", 0.2692, 0.8484, 0.786], ["N", 0.0437, 0.3376, 0.6426], ["Sc", 0.5141, 0.853, 0.7142], ["Sc", 0.1695, 0.3892, 0.8155], ["Sc", 0.3849, 0.5102, 0.7431], ["Sc", 0.0886, 0.9542, 0.7097], ["Sc", 0.7489, 0.2287, 0.5538], ["O", 0.2383, 0.9485, 0.8485], ["O", 0.1254, 0.5726, 0.9746], ["Sc", 0.9802, 0.5196, 0.5262], ["O", 0.0274, 0.4913, 0.8532], ["N", 0.3348, 0.9542, 0.5576], ["Sc", 0.834, 0.2374, 0.8075], ["O", 0.3554, 0.4511, 0.6191], ["O", 0.9372, 0.6334, 0.6048], ["O", 0.5268, 0.5221, 0.4961], ["O", 0.821, 0.9443, 0.6238], ["O", 0.1492, 0.0529, 0.4724], ["N", 0.7412, 0.2378, 0.6287], ["N", 0.4328, 0.1522, 0.6274], ["Sc", 0.805, 0.1277, 0.9158], ["O", 0.731, 0.7741, 0.8131], ["Sc", 0.5474, 0.3505, 0.633], ["Sc", 0.2357, 0.2761, 0.6233], ["Sc", 0.44, 0.1477, 0.5553], ["Sc", 0.7218, 0.5199, 0.7239], ["Sc", 0.657, 0.5573, 0.5506], ["O", 0.9547, 0.0481, 0.9512], ["Sc", 0.8165, 0.5696, 0.8362], ["O", 0.4354, 0.6633, 0.5616], ["O", 0.6328, 0.0438, 0.5565], ["O", 0.5072, 0.1205, 0.8798], ["Sc", 0.6259, 0.0066, 0.8297], ["O", 0.5311, 0.8352, 0.88], ["O", 0.9787, 0.7907, 0.687], ["Sc", 0.984, 0.4919, 0.9164], ["O", 0.9868, 0.6598, 0.4688], ["O", 0.3286, 0.6552, 0.7939], ["N", 0.6506, 0.5495, 0.6279], ["O", 0.5907, 0.5652, 0.8674], ["Sc", 0.6339, 0.0434, 0.6339], ["N", 0.0313, 0.3607, 0.4761], ["O", 0.5495, 0.3371, 0.5582], ["Sc", 0.3556, 0.4624, 0.5431], ["N", 0.8329, 0.0603, 0.8515], ["O", 0.2135, 0.3639, 0.9464], ["O", 0.4654, 0.6443, 0.9726]]}, "structure_after_r2scan": {"lattice_angstrom": [[8.708, 4.354, 0.0], [-4.354, 8.708, 0.0], [0.0, 0.0, 29.41]], "sites_fractional": [["Si", 0.9939, 0.997, 0.4458], ["Si", 0.2987, 0.0992, 0.443], ["Si", 0.1775, 0.3932, 0.4422], ["Si", 0.4721, 0.4901, 0.4468], ["Si", 0.411, 0.8009, 0.4444], ["Si", 0.7039, 0.8987, 0.4478], ["Si", 0.5977, 0.1986, 0.4432], ["Si", 0.8947, 0.3003, 0.4442], ["Si", 0.8312, 0.6072, 0.4455], ["Si", 0.1216, 0.7061, 0.4396], ["C", 0.2445, 0.2464, 0.4069], ["C", 0.3519, 0.9499, 0.4078], ["C", 0.45, 0.6454, 0.4086], ["C", 0.5452, 0.3505, 0.4089], ["C", 0.6499, 0.0487, 0.4083], ["C", 0.7554, 0.748, 0.4095], ["C", 0.8489, 0.4519, 0.4073], ["C", 0.9476, 0.1487, 0.4083], ["C", 0.0556, 0.8541, 0.4069], ["C", 0.1519, 0.5493, 0.405], ["Si", 0.0961, 0.1974, 0.3701], ["Si", 0.2026, 0.9022, 0.3697], ["Si", 0.3021, 0.5988, 0.3695], ["Si", 0.397, 0.2992, 0.3703], ["Si", 0.5016, 1.0, 0.3706], ["Si", 0.6031, 0.697, 0.372], ["Si", 0.6978, 0.4025, 0.371], ["Si", 0.7988, 0.0992, 0.3708], ["Si", 0.9021, 0.8006, 0.3707], ["Si", 0.9992, 0.5002, 0.3694], ["C", 0.15, 0.05, 0.3331], ["C", 0.45, 0.15, 0.3331], ["C", 0.35, 0.45, 0.3331], ["C", 0.65, 0.55, 0.3331], ["C", 0.55, 0.85, 0.3331], ["C", 0.85, 0.95, 0.3331], ["C", 0.75, 0.25, 0.3331], ["C", 0.05, 0.35, 0.3331], ["C", 0.95, 0.65, 0.3331], ["C", 0.25, 0.75, 0.3331], ["Si", 0.0, 0.0, 0.2961], ["Si", 0.3, 0.1, 0.2961], ["Si", 0.2, 0.4, 0.2961], ["Si", 0.5, 0.5, 0.2961], ["Si", 0.4, 0.8, 0.2961], ["Si", 0.7, 0.9, 0.2961], ["Si", 0.6, 0.2, 0.2961], ["Si", 0.9, 0.3, 0.2961], ["Si", 0.8, 0.6, 0.2961], ["Si", 0.1, 0.7, 0.2961], ["C", 0.25, 0.25, 0.2591], ["C", 0.35, 0.95, 0.2591], ["C", 0.45, 0.65, 0.2591], ["C", 0.55, 0.35, 0.2591], ["C", 0.65, 0.05, 0.2591], ["C", 0.75, 0.75, 0.2591], ["C", 0.85, 0.45, 0.2591], ["C", 0.95, 0.15, 0.2591], ["C", 0.05, 0.85, 0.2591], ["C", 0.15, 0.55, 0.2591], ["Si", 0.1, 0.2, 0.2221], ["Si", 0.2, 0.9, 0.2221], ["Si", 0.3, 0.6, 0.2221], ["Si", 0.4, 0.3, 0.2221], ["Si", 0.5, 1.0, 0.2221], ["Si", 0.6, 0.7, 0.2221], ["Si", 0.7, 0.4, 0.2221], ["Si", 0.8, 0.1, 0.2221], ["Si", 0.9, 0.8, 0.2221], ["Si", 1.0, 0.5, 0.2221], ["C", 0.15, 0.05, 0.1851], ["C", 0.45, 0.15, 0.1851], ["C", 0.35, 0.45, 0.1851], ["C", 0.65, 0.55, 0.1851], ["C", 0.55, 0.85, 0.1851], ["C", 0.85, 0.95, 0.1851], ["C", 0.75, 0.25, 0.1851], ["C", 0.05, 0.35, 0.1851], ["C", 0.95, 0.65, 0.1851], ["C", 0.25, 0.75, 0.1851], ["Si", 0.0, 0.0, 0.148], ["Si", 0.3, 0.1, 0.148], ["Si", 0.2, 0.4, 0.148], ["Si", 0.5, 0.5, 0.148], ["Si", 0.4, 0.8, 0.148], ["Si", 0.7, 0.9, 0.148], ["Si", 0.6, 0.2, 0.148], ["Si", 0.9, 0.3, 0.148], ["Si", 0.8, 0.6, 0.148], ["Si", 0.1, 0.7, 0.148], ["C", 0.25, 0.25, 0.111], ["C", 0.35, 0.95, 0.111], ["C", 0.45, 0.65, 0.111], ["C", 0.55, 0.35, 0.111], ["C", 0.65, 0.05, 0.111], ["C", 0.75, 0.75, 0.111], ["C", 0.85, 0.45, 0.111], ["C", 0.95, 0.15, 0.111], ["C", 0.05, 0.85, 0.111], ["C", 0.15, 0.55, 0.111], ["Si", 0.1003, 0.2001, 0.0707], ["Si", 0.2007, 0.9012, 0.0738], ["Si", 0.301, 0.5959, 0.0754], ["Si", 0.3976, 0.2954, 0.0725], ["Si", 0.4999, 0.9989, 0.0739], ["Si", 0.5999, 0.7004, 0.0752], ["Si", 0.7001, 0.4008, 0.0736], ["Si", 0.8018, 0.1038, 0.0723], ["Si", 0.8981, 0.8064, 0.0759], ["Si", 0.9986, 0.5011, 0.0746], ["C", 0.1509, 0.0475, 0.0311], ["C", 0.447, 0.1432, 0.0348], ["C", 0.3482, 0.4486, 0.0361], ["C", 0.6475, 0.553, 0.038], ["C", 0.5525, 0.8474, 0.0378], ["C", 0.8511, 0.9508, 0.0368], ["C", 0.751, 0.2555, 0.0339], ["C", 0.0482, 0.3551, 0.0334], ["C", 0.9469, 0.6577, 0.041], ["C", 0.253, 0.7456, 0.0401], ["Si", 0.9981, 0.9793, 0.9954], ["Si", 0.3131, 0.066, 0.995], ["Si", 0.1964, 0.4233, 0.9982], ["Si", 0.5033, 0.4914, 0.9997], ["Si", 0.4068, 0.7777, 0.0044], ["Si", 0.697, 0.9134, 0.0005], ["Si", 0.5965, 0.1999, 0.9973], ["Si", 0.8887, 0.3329, 0.9962], ["Si", 0.7947, 0.6214, 0.0057], ["Si", 0.098, 0.7052, 0.0071], ["O", 0.5686, 0.3582, 0.7089], ["Sc", 0.9596, 0.1117, 0.638], ["Sc", 0.5536, 0.6663, 0.8241], ["Sc", 0.5748, 0.2929, 0.8318], ["Sc", 0.5385, 0.8345, 0.5474], ["Sc", 0.337, 0.9438, 0.637], ["O", 0.2706, 0.2399, 0.5548], ["Sc", 0.0346, 0.3223, 0.7149], ["O", 0.0588, 0.8324, 0.9755], ["O", 0.0032, 0.1091, 0.706], ["O", 0.7726, 0.3178, 0.858], ["Sc", 0.3902, 0.2982, 0.9141], ["Sc", 0.4222, 0.976, 0.9013], ["O", 0.642, 0.0018, 0.702], ["N", 0.3707, 0.3399, 0.8479], ["O", 0.7432, 0.2487, 0.4721], ["O", 0.8915, 0.5656, 0.7784], ["O", 0.6043, 0.4915, 0.7881], ["N", 0.8527, 0.9461, 0.4769], ["O", 0.9198, 0.2897, 0.9436], ["Sc", 0.8731, 0.4216, 0.6297], ["N", 0.541, 0.3474, 0.9683], ["O", 0.8477, 0.4916, 0.9763], ["O", 0.8461, 0.4048, 0.5602], ["O", 0.1801, 0.5454, 0.5437], ["N", 0.0826, 0.865, 0.7848], ["O", 0.4371, 0.6331, 0.7054], ["O", 0.218, 0.3882, 0.7471], ["O", 0.0801, 0.1671, 0.8097], ["O", 0.4474, 0.1516, 0.4717], ["Sc", 0.8647, 0.9024, 0.5527], ["N", 0.5531, 0.846, 0.4754], ["O", 0.723, 0.7435, 0.5638], ["Sc", 0.7453, 0.7415, 0.8972], ["O", 0.3197, 0.4346, 0.4694], ["O", 0.7869, 0.5585, 0.4951], ["Sc", 0.7703, 0.7226, 0.6394], ["O", 0.8448, 0.3056, 0.7474], ["N", 0.6592, 0.1456, 0.7912], ["O", 0.7471, 0.7598, 0.9735], ["O", 0.3184, 0.911, 0.7109], ["O", 0.917, 0.6259, 0.8954], ["O", 0.5096, 0.8516, 0.7861], ["Sc", 0.0784, 0.6375, 0.661], ["Sc", 0.4492, 0.6256, 0.6364], ["Sc", 0.8919, 0.7577, 0.7634], ["O", 0.5376, 0.8286, 0.6384], ["N", 0.65, 0.0526, 0.9684], ["Sc", 0.1492, 0.0473, 0.5508], ["O", 0.9288, 0.5023, 0.6921], ["O", 0.3604, 0.9076, 0.9726], ["O", 0.2605, 0.7501, 0.4704], ["O", 0.725, 0.7138, 0.7153], ["O", 0.9431, 0.1045, 0.5614], ["O", 0.2483, 0.73, 0.6287], ["Sc", 0.0682, 0.9864, 0.8412], ["O", 0.3163, 0.1249, 0.9434], ["O", 0.0646, 0.8555, 0.5472], ["Sc", 0.2337, 0.7437, 0.5596], ["O", 0.161, 0.0512, 0.623], ["Sc", 0.6807, 0.1886, 0.7259], ["Sc", 0.2977, 0.8228, 0.7951], ["N", 0.0564, 0.3135, 0.6439], ["Sc", 0.5342, 0.8305, 0.7173], ["Sc", 0.1894, 0.3443, 0.8158], ["Sc", 0.4117, 0.4857, 0.7495], ["Sc", 0.1139, 0.9437, 0.7209], ["Sc", 0.7639, 0.2145, 0.5572], ["O", 0.2752, 0.9293, 0.8555], ["O", 0.1349, 0.5724, 0.976], ["Sc", 0.9878, 0.5093, 0.5257], ["O", 0.0334, 0.4192, 0.8537], ["N", 0.3476, 0.9367, 0.5591], ["Sc", 0.8666, 0.2021, 0.8107], ["O", 0.37, 0.432, 0.6204], ["O", 0.9454, 0.6258, 0.6119], ["O", 0.5333, 0.5102, 0.4964], ["O", 0.8342, 0.9252, 0.6243], ["O", 0.1527, 0.0511, 0.4724], ["N", 0.7561, 0.2207, 0.6319], ["N", 0.4466, 0.1345, 0.6285], ["Sc", 0.7937, 0.1385, 0.9119], ["O", 0.7558, 0.7695, 0.8208], ["Sc", 0.5628, 0.3345, 0.6363], ["Sc", 0.2499, 0.2578, 0.6242], ["Sc", 0.4544, 0.132, 0.5568], ["Sc", 0.7453, 0.5013, 0.7307], ["Sc", 0.6652, 0.5369, 0.552], ["O", 0.9404, 0.0418, 0.9499], ["Sc", 0.8374, 0.5169, 0.8415], ["O", 0.444, 0.6459, 0.5634], ["O", 0.6461, 0.0282, 0.5579], ["O", 0.5497, 0.1307, 0.8804], ["Sc", 0.6558, 0.9691, 0.8285], ["O", 0.5635, 0.8429, 0.8812], ["O", 0.0036, 0.7847, 0.6977], ["Sc", 0.0239, 0.464, 0.9176], ["O", 0.9879, 0.6578, 0.4691], ["O", 0.3558, 0.6286, 0.8005], ["N", 0.6606, 0.533, 0.6288], ["O", 0.6548, 0.5779, 0.8764], ["Sc", 0.6473, 0.0241, 0.6349], ["N", 0.0346, 0.3575, 0.4747], ["O", 0.5653, 0.3222, 0.5598], ["Sc", 0.3637, 0.4472, 0.5445], ["N", 0.8535, 0.0293, 0.8558], ["O", 0.2154, 0.3652, 0.947], ["O", 0.4516, 0.6398, 0.9751]]}, "definitions": "The barrier for holes is the channel's valence edge less the insulator's, and that for electrons is the insulator's conduction edge less the channel's. By our own rule, the glass's valence edge passes over one filled level for every 20 anions, which in oxides usually puts it 0.2 to 0.7 eV under the highest, and with nitrogen can put it further. Its conduction edge passes over up to as many empty levels that are spread over fewer than ten atoms.", "run_times": ["r²SCAN and HSE06 on the channel's crystal in our DFT code (8 atoms): 9 s on 16 vCPUs (AMD EPYC).", "melt, quench and vibrations of the glass with PET-MAD, 6 runs (111 atoms): 2,150 to 3,052 s each on 4 vCPUs (AMD EPYC).", "r²SCAN relaxation of the glass in our DFT code, 6 runs (111 atoms): 110 to 564 s each on 16 vCPUs (AMD EPYC).", "levels of the glass in our DFT code, once with HSE06 and twice with dielectric-dependent PBE0, 6 runs (111 atoms): 247 to 531 s each on 16 vCPUs (AMD EPYC).", "melt and quench of the insulator on the channel with PET-MAD, 10 runs (238 atoms): 1,151 to 2,953 s each on 16 vCPUs (AMD EPYC).", "r²SCAN relaxation of the stack in our DFT code, 10 runs (238 atoms): 94 to 284 s each on 16 vCPUs (AMD EPYC, Intel Xeon)."]}